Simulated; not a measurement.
{"formula": "ZnNiPtO4", "space_group": "Imma", "property": "magnetic ordering temperature, exchange couplings and magnons", "method": {"name": "r²SCAN+U (U = 2.4 eV on Ni) fit to collinear orders' energies, with a classical Monte Carlo", "program": "The DFT code and UppASD 6.0.2", "known_error": "On oxides and fluorides with a U it was mostly too low, and came within a quarter of the measured ordering temperature for 7 of 9 in our first test but only 1 of 11 in a second, where it gave 0.1 to 2 times the measured one, and it was far too high for a ferromagnetic iodide."}, "notes": ["These values belong to the calculated collinear order, which may well not be the real one, and another order would have others.", "The couplings are from the energies of collinear orders, with the relaxed crystal held. 15 runs were made, in cells of up to 28 atoms. The k-meshes have 32 to 64 points.", "The model leaves out anisotropy, which can hold a collinear order against a small gain.", "The Curie–Weiss temperature is much rougher than an ordering temperature, and can have the wrong sign where couplings compete.", "A coupling's neighbours are the number of such pairs that an atom of its first site has, on average.", "With the same couplings, quantum spins S would have mean-field and Curie–Weiss temperatures (S + 1)/S times as large as these classical ones.", "With a U the couplings and magnons may still be too strong. Classical spins order too low, which can hide that in the temperature.", "The values leave out spin–orbit coupling.", "The remaining notes are on the crystal's structure and ground state.", "In our tests on oxides of divalent Mn or Ni, the gap in r²SCAN with a U was mostly too narrow, by up to 1.8 eV.", "r²SCAN+U can choose the wrong magnetic order, or give one to a crystal that really has none."], "caution": "Some of these results are doubtful; see the notes after them.", "structure": {"cell": {"a": 5.863, "b": 6.121, "c": 8.557}, "sites": [["Zn", "4e", 0, 0.25, 0.6457], ["Ni", "4c", 0.25, 0.25, 0.25], ["Pt", "4a", 0, 0, 0], ["O", "8h", 0, 0.0196, 0.2359], ["O", "8i", 0.2276, 0.25, 0.0036]], "relaxed_in": "r²SCAN+U (U = 2.4 eV on Ni)", "starting_structure": "a calculated one from the Alexandria database"}, "values": {"neel_temperature_K": null, "mean_field_temperature_K": null, "curie_weiss_temperature_K": -7.3, "model_keeps_the_order": false, "magnon_bandwidth_meV": null, "mean_spins_with_what_they_induce_μB": {"Ni": 2.0}, "chief_couplings": [{"pair": "Ni–Ni", "distance_Å": 2.93, "neighbours": 2, "spins": "parallel", "J_meV": 2.81}, {"pair": "Ni–Ni", "distance_Å": 5.26, "neighbours": 4, "spins": "opposed", "J_meV": 0.05}, {"pair": "Ni–Ni", "distance_Å": 5.86, "neighbours": 2, "spins": "parallel", "J_meV": -1.03}, {"pair": "Ni–Ni", "distance_Å": 6.02, "neighbours": 4, "spins": "opposed", "J_meV": -0.65}, {"pair": "Ni–Ni", "distance_Å": 6.02, "neighbours": 4, "spins": "opposed", "J_meV": -0.4}, {"pair": "Ni–Ni", "distance_Å": 6.12, "neighbours": 2, "spins": "parallel", "J_meV": -0.72}, {"pair": "Ni–Ni", "distance_Å": 6.79, "neighbours": 4, "spins": "parallel", "J_meV": 0.01}]}, "ground_state": {"method": "r²SCAN+U", "program": "dft", "energy_above_hull_meV_per_atom": 0, "magnetic_order": "antiferromagnetic"}, "notes_on_the_results": {"notes": ["They are fitted to E = −Σ J e·e over pairs of unit vectors, so a positive J favours parallel spins. There are 7 couplings, out to 6.8 Å, which take in those of longer bonds. The fit misses the energies by 0.00 meV per spin, where those energies span 9.9 meV per spin.", "All of one atom's couplings add up to: Ni +6.16 meV. In such a sum each counts as positive where it favours this order. In the model, parallel spins lie 4.0 meV per spin above this order, with the structure held.", "Cooled in UppASD, the model ends in a spiral or canted state, 0.12 meV per spin below this order. That gain is 3.7% of the cooled state's energy. In that state the Ni–Ni pairs at 6.02 Å that are opposed in this order have a mean cosine of −0.71, and the Ni–Ni pairs at 6.12 Å that are parallel in this order have a mean cosine of 0.00.", "In a classical Monte Carlo (UppASD) the cooled state orders at 10 K, against 25 K in mean field. Since that state isn't the collinear order that was calculated, neither of its temperatures is given as a value."]}, "run_times": {"this_property": ["r²SCAN+U single point, 5 runs (spin-polarised): from 16 s (14 atoms, 4×4×4 k-mesh) to 33 s (28 atoms, 36 k-points) on 4 vCPUs (AMD EPYC), summing to 2.1 min.", "r²SCAN+U single point, 10 runs (28 atoms, 32 k-points, spin-polarised): 10 to 39 s each on 16 vCPUs (AMD EPYC), summing to 2.8 min.", "UppASD, classical Heisenberg Monte Carlo temperature scan with the model's ground state (4 spins and 44 couplings per cell, supercells of some thousands of spins): 40 s on 16 vCPUs (AMD EPYC).", "Together these used 64 vCPU-minutes."]}}